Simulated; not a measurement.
{"formula": "Ta2V3Mn", "space_group": "R-3m", "property": "relaxed structure and formation energy", "method": {"name": "r²SCAN", "program": "dft", "known_error": "On alloys and other crystals with few anions or none in our tests, it missed measured formation enthalpies by 0.05 eV per atom and volumes by 1.5% on average. Its competing phases and elements may have used one too. Put on one zero, their energies agreed within 0.13 meV per atom in nine of ten, but about one magnetic run in fifty ended in another state."}, "notes": ["A learned potential took the relaxation's first steps, and DFT finished it. No distortion of lower symmetry was looked for, except any that an order of spins or orbitals brings, so the crystal may be unstable against one.", "The values with spin–orbit coupling rest on a further run, with no atom moved. All the others leave it out.", "The hull is built from a list of measured and predicted phases of these elements, in the same method. Most of those were relaxed by a learned potential and then loosely by DFT, which in a few left the potential's cell as it was.", "In our tests the cohesive energies of 22 transition metals missed by 0.4 eV per atom on average, and a compound carries its elements' errors in proportion.", "The states at the Fermi level are averaged over about 0.1 eV.", "The formation energy is relative to bcc Ta, bcc V and antiferromagnetic δ-Mn (lower in r²SCAN than its usual form).", "Our list of phases has no other structure of this formula, so none was compared.", "The relaxed crystal is itself among the listed phases, one from the Materials Project."], "values": {"formation_energy_eV_per_atom": -0.191, "energy_above_hull_meV_per_atom": 0, "cohesive_energy_eV_per_atom": 5.72, "band_gap_eV": 0.0, "states_at_fermi_level_per_eV_per_atom": 0.39, "unenhanced_sommerfeld_coefficient_mJ_per_K2_per_mol_of_atoms": 0.92, "density_g_per_cm3": 10.93, "volume_Å3_per_atom": 14.42, "magnetic_order": "none", "formation_energy_with_spin_orbit_eV_per_atom": -0.194, "band_gap_with_spin_orbit_eV": 0.0, "states_at_fermi_level_with_spin_orbit_per_eV_per_atom": 0.4, "dimensions_of_bonding": 3, "is_polar": false, "nearest_neighbours_Å": {"V–Mn": 2.46, "Ta–V": 2.87}, "neighbours": {"Ta": "9 V (3 at 2.87 and 6 at 2.92 Å), 3 Mn at 2.94 Å and 4 Ta (1 at 2.99 and 3 at 3.06 Å)", "V": "2 Mn at 2.46 Å, 4 V at 2.51 Å and 6 Ta (2 at 2.87 and 4 at 2.92 Å) [icosahedron]", "Mn": "6 V at 2.46 Å and 6 Ta at 2.94 Å [icosahedron]"}, "lowest_mixture_of_other_formulas": [{"formula": "TaV2", "space_group": "P6_3/mmc", "share_of_atoms": 0.5, "formation_energy_eV_per_atom": -0.136, "structure_is_by_analogy": true}, {"formula": "TaVMn", "space_group": "Imma", "share_of_atoms": 0.5, "formation_energy_eV_per_atom": -0.171, "structure_is_from": "Alexandria"}], "energy_above_that_mixture_meV_per_atom": -38}, "structure": {"cell": {"a": 5.017, "c": 11.906}, "sites": [["Ta", "6c", 0, 0, 0.3746], ["V", "9d", 0.5, 0, 0.5], ["Mn", "3a", 0, 0, 0]], "relaxed_in": "r²SCAN", "before_relaxation": {"source": "a calculated one from the Materials Project", "space_group": "R-3m", "cell": {"a": 5.022, "c": 11.912}, "sites": [["Ta", "6c", 0, 0, 0.3745], ["V", "9d", 0.5, 0, 0.5], ["Mn", "3a", 0, 0, 0]]}}, "notes_on_the_results": {"notes": ["The TaV₂ in the mixture lies 15 meV per atom below a measured form, which is in space group Fd-3m (COD 1527465).", "No lower state came from starting with parallel or opposed spins. The first, coarse run had moments, which died in the relaxation."]}, "run_times": {"relaxation_and_ground_state": ["The learned potential PET-OMat, first guess at the structure, which DFT may not use (6 atoms): 9 s on 4 vCPUs (AMD EPYC).", "r²SCAN single point, 14 runs: from 8 s (6 atoms, 8×8×8 k-mesh, light settings) to 63 s (12 atoms, 256 k-points, spin-polarised, light settings) on 4 vCPUs (AMD EPYC), summing to 5.2 min.", "r²SCAN single point, 8 runs (12 atoms, 256 k-points, spin-polarised, light settings): 15 to 49 s each on 16 vCPUs, summing to 3.5 min.", "r²SCAN relaxation, 10 runs (spin-polarised): from 11 s (6 atoms, 448 k-points, 4 steps) to 46 s (12 atoms, 192 k-points, 8 steps) on 16 vCPUs (AMD EPYC), summing to 4.2 min.", "r²SCAN single point, 2 runs (6 atoms, 8×8×8 k-mesh, spin-polarised, light settings): 40 to 88 s each on 4 vCPUs (AMD EPYC).", "r²SCAN single point (12 atoms, 256 k-points, spin-polarised, light settings): 55 s on 16 vCPUs (AMD EPYC).", "r²SCAN single point with band energies (6 atoms, 8×8×8 k-mesh, bands at 278 k-points): 19 s on 4 vCPUs (AMD EPYC).", "r²SCAN single point with density of states (6 atoms, 6×6×6 k-mesh, 12×12×12 k-mesh for the density of states): 12 s on 4 vCPUs (AMD EPYC).", "r²SCAN+SOC single point with density of states (6 atoms, 6×6×6 k-mesh, 12×12×12 k-mesh for the density of states): 16 s on 16 vCPUs (AMD EPYC).", "Together these used 2.9 vCPU-hours."]}}